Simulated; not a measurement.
{"formula": "Ni5Pd4", "space_group": "I4/mmm", "property": "magnetic ground state among collinear orders", "method": {"name": "r²SCAN", "program": "dft", "known_error": "On metals of V to Ni other than oxides and halides in our tests, it told rightly whether a magnet has a net moment or is an antiferromagnet in 82 of 96, made strong magnets' net moments 14% too large on average, and gave moments to 13 of 22 that have no magnetic order. Its competing phases and elements may have used one too. Put on one zero, their energies agreed within 0.13 meV per atom in nine of ten, but about one magnetic run in fifty ended in another state."}, "notes": ["The moments are spins alone, and a site's is that within a sphere whose radius is about 0.4 of its atom's shortest bond.", "A label such as Ni1 counts that element's sites, in the structure's order.", "Moments that are too large can reverse the polarisation's sign, as they do in iron.", "In our tests r²SCAN made most magnetic metals' net moments too large, a few by over half. A weak moment can be several times too large, and even a large one may not be real."], "caution": "Some of these results are doubtful; see the notes after them.", "structure": {"cell": {"a": 7.818, "c": 3.725}, "sites": [["Ni", "2a", 0, 0, 0], ["Ni", "8h", 0.3399, 0.3399, 0], ["Pd", "8i", 0.3204, 0, 0]], "relaxed_in": "r²SCAN", "starting_structure": "a calculated one from the Alexandria database"}, "values": {"magnetic_order": "ferromagnetic", "kind_of_order_is_decided_in_this_method": true, "net_moment_μB_per_formula_unit": 5.48, "magnetisation_T": 0.56, "site_moments_μB": {"Ni1": 0.98, "Ni2": 0.96, "Pd": 0.28}, "spin_polarisation_at_fermi_level_percent": -78, "list_of_orders": [{"order": "parallel spins", "energy_meV_per_magnetic_atom": 0}, {"order": "spins opposed in none of the Ni2–Ni2 pairs at 2.50 Å, none of the Ni1–Ni2 pairs at 2.57 Å, all of the Ni2–Ni2 pairs at 2.72 Å and all of the Ni1–Ni2 pairs at 3.76 Å", "energy_meV_per_magnetic_atom": 66}, {"order": "spins opposed in half of the Ni2–Ni2 pairs at 2.50 Å, half of the Ni1–Ni2 pairs at 2.57 Å, half of the Ni2–Ni2 pairs at 2.72 Å and all of the Ni1–Ni2 pairs at 3.76 Å", "energy_meV_per_magnetic_atom": 90}, {"order": "spins opposed in all of the Ni2–Ni2 pairs at 2.50 Å, half of the Ni1–Ni2 pairs at 2.57 Å, all of the Ni2–Ni2 pairs at 2.72 Å and half of the Ni1–Ni2 pairs at 3.76 Å (0.5 to 0.9 μB on Ni)", "energy_meV_per_magnetic_atom": 115}]}, "ground_state": {"method": "r²SCAN", "program": "dft", "energy_above_hull_meV_per_atom": 31}, "notes_on_the_results": {"notes": ["By their coarse meshes of k-points, the list's energies can be several meV off.", "The polarisation is averaged over about 0.1 eV, and is negative since it favours the minority spin.", "This is the lowest state found from 11 collinear starts. The list's distances and energies, per Ni, are from rougher runs with fewer k-points, on the structure relaxed from parallel spins. With the two compared states relaxed and with the full k-points, the best other state lies 63 meV per Ni higher. The list leaves out further states, from +93 up."]}}